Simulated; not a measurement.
{"formula": "YRuAl11", "space_group": "C2/m", "property": "orbital make-up of the electronic states", "method": {"name": "r²SCAN, with Löwdin's projections of the states", "program": "our DFT code", "known_error": "In our tests on 61 crystals, our DFT code and VASP agreed within 0.05 eV on a centre and 1 point on a share nine times in ten, but another choice of orbitals often changes a share by 10 to 60% of itself, and typically moves a centre by 0.1 eV, or by 0.3 for an early metal's d and 0.7 for a metal's p."}, "notes": ["Our DFT code projects the states on free atoms' orbitals, made orthogonal by Löwdin's method, and our own script averages over energy, so counts and shares are approximate.", "A shell's centre is the mean energy of the middle 80% of its filled states, over all its element's atoms, and its marks are the means around their 10% and 90% points. Its count includes its share of the bonds, so a formally empty shell has one too.", "Energies are from the Fermi level, and states are counted down to −12 eV, or −17 for Y 4d and Al 3p. A shell may have gaps between its marks, so its centre is a mean and needn't be a level. Weight in a distant band can pull a mark far out, and the centre too.", "Densities of states are of both spins, and are converged to about 5%, except beside narrow peaks and in dips. Those at the Fermi level are averaged over about 0.1 eV, so beside a steep edge they take in its tail.", "The rest of the states lies in shells that aren't named, such as most elements' outer s, or in no orbital, as between the atoms. Most metals' empty p shells aren't projected on, so their neighbours' counts and shares take in part of that weight.", "The d shell of Y is wide enough to take in part of the neighbours' states, so its weight in the filled states and at the Fermi level can be too high."], "structure": {"cell": {"a": 5.189, "b": 12.604, "c": 7.042, "beta": 110.63}, "sites": [["Y", "2a", 0, 0, 0], ["Ru", "2d", 0, 0.5, 0.5], ["Al", "2c", 0, 0, 0.5], ["Al", "4e", 0.25, 0.25, 0], ["Al", "8j", 0.1077, 0.3916, 0.225], ["Al", "8j", 0.1869, 0.1736, 0.3591]], "relaxed_in": "r²SCAN", "starting_structure": "a calculated one from the Alexandria database"}, "values": {"filled_shells": {"Y 4d": {"electrons_per_atom": 2.2, "centre_eV": -2.63, "lower_mark_eV": -6.5, "upper_mark_eV": -0.4}, "Ru 4d": {"electrons_per_atom": 7.7, "centre_eV": -3.05, "lower_mark_eV": -5.3, "upper_mark_eV": -1.2}, "Al 3p": {"electrons_per_atom": 2.1, "centre_eV": -4.41, "lower_mark_eV": -8.8, "upper_mark_eV": -1.1}}, "states_at_the_fermi_level_per_eV_per_atom": 0.37, "mean_states_per_eV_per_atom_in_ranges_from_the_fermi_level": {"−1.5 to 0 eV": 0.34, "−0.3 to 0 eV": 0.39, "0 to 0.3 eV": 0.4, "0 to 1.5 eV": 0.45}, "shares_at_the_fermi_level_percent": {"Al 3p": 48, "Y 4d": 12, "Ru 4d": 10, "the rest": 30}, "states_at_the_fermi_level_per_eV_per_atom_of_its_element": {"Y 4d": 0.57, "Ru 4d": 0.49, "Al 3p": 0.21}}, "ground_state": {"method": "r²SCAN", "program": "our DFT code", "energy_above_hull_meV_per_atom": 62, "magnetic_order": "none"}, "notes_on_the_results": {"notes": ["Within 1.5 eV of the Fermi level the density of states, per eV and atom and averaged over about 0.1 eV, is highest (0.49) at +1.05 eV. Within 1.5 eV of the Fermi level it is lowest (0.29) at −1.00 eV."]}, "run_times": {"this_property": ["Our DFT code, r²SCAN single point with density of states (13 atoms, 384 k-points, 2,250-point k-mesh for the density of states): 35 s on 16 vCPUs (AMD EPYC)."]}}